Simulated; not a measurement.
{"title": "The residual resistivity of amorphous Al4Ca", "composition, at.%": {"Al": 80.0, "Ca": 20.0}, "the perfect crystal": "Al4Ca (space group I4/mmm), I4/mmm (139)", "series": ["The residual resistivity of amorphous Ca–Al", "The residual resistivity of Al4Ca (space group I4/mmm) as it loses its order", "The residual resistivity of amorphous aluminides"], "method": "The Kubo–Greenwood formula, summed by our own script on the levels and velocities of plane-wave PAW DFT in VASP 6.6.1, in r²SCAN, PBEsol and LDA, all on structures that PBEsol relaxed at 400 eV on 2×2×2 k-points. Each method has one self-consistent run on each cell, on 8 other inequivalent k-points, at 400 eV, with a Gaussian smearing of 0.1 eV and the PBE PAW datasets Al and Ca_sv. The runs have no spin, and no moments were tried. A periodic cell conducts perfectly by itself, so each one's conductivity, as a mean over directions, was summed with an added scattering rate η of 0.1 to 0.5 eV (a Lorentzian's half width), and fitted to 1/(ρ + aη) + cη. The result is the cells' mean ρ, and the extrapolation is our own. The atoms are at rest, so it leaves out phonons, as well as grain boundaries, surfaces, spin–orbit coupling and localisation beyond the cell.", "structures found by": "Three glasses of 140 atoms in a cube were quenched on the learned potential PET-MAD-XS, which has no spin, with every mass set to 40 u. Each random packing was held at 2400 K for 4 ps, cooled to 720 K at a fixed volume, in 20 ps, and then further at zero pressure. The learned potential PET-MAD relaxed its atoms, and PBEsol then relaxed those and its volume. That is a far faster quench than any real one, and a deposited film may be less dense, differently ordered, partly crystalline or of several phases.", "our tests": "We haven't tested the size of the glass's cell, or the speed of its quench.", "lab check": "This method missed its lab check on glasses. r²SCAN (or PBEsol, for one with moments) was off by a factor of 1.5 on average, where our limit for passing is 1.35, against the measured resistivities of 14 amorphous alloys of transition metals with Si, Al or N. It was too low for 12 of them, and sevenfold too low for the richest in Si. It also put two of Ti with Si in the wrong order, among three pairs that differ only in composition. All were of two elements, only one had N, and none had Cu, Ru, Rh, Ir, B, C, O or two transition metals.", "results": {"r²SCAN": {"the residual resistivity, in µΩ·cm": 102, "the same from each cell alone, µΩ·cm": [109, 103, 94.1], "the same from η of 0.2 to 0.6 eV, µΩ·cm": 103, "states at the Fermi level, per eV and atom": 0.39, "the perfect crystal's states there": 0.3, "energy over the perfect crystal, eV per atom": 0.128}, "PBEsol": {"the residual resistivity, in µΩ·cm": 92.3, "the same from each cell alone, µΩ·cm": [98.3, 92.9, 85.8], "the same from η of 0.2 to 0.6 eV, µΩ·cm": 93.0, "states at the Fermi level, per eV and atom": 0.43, "the perfect crystal's states there": 0.36, "energy over the perfect crystal, eV per atom": 0.092}, "LDA": {"the residual resistivity, in µΩ·cm": 92.5, "the same from each cell alone, µΩ·cm": [98.9, 92.9, 85.6], "the same from η of 0.2 to 0.6 eV, µΩ·cm": 93.0, "states at the Fermi level, per eV and atom": 0.44, "the perfect crystal's states there": 0.35, "energy over the perfect crystal, eV per atom": 0.094}}, "the methods' range, as % of their mean": 10, "each element's rough share of the states at the Fermi level within the atoms' spheres, in r²SCAN, %": {"Al": 70, "Ca": 30}, "the relaxed cells, in PBEsol": {"density, g/cm³": 2.38, "the perfect crystal's density, g/cm³": 2.37, "swelling over the perfect crystal with as many atoms, % by volume (unsure by 0.5 points or more)": -0.5, "shortest and typical distance from an atom of the first element to the nearest of the second, Å": {"Ca–Ca": [3.2, 3.71], "Ca–Al": [2.9, 3.06], "Al–Al": [2.52, 2.64]}}, "the first cell": {"vectors, Å": [[14.295, 0.0, 0.0], [0.0, 14.295, 0.0], [0.0, 0.0, 14.295]], "atoms, Å": [["Al", 2.68, 9.76, 1.91], ["Al", 4.22, 12.01, 9.87], ["Al", 2.46, 11.65, 12.18], ["Al", 1.04, 14.19, 7.85], ["Al", 3.95, 7.27, 12.09], ["Al", 2.84, 3.44, 7.81], ["Al", 3.57, 13.37, 7.56], ["Al", 10.85, 10.01, 11.95], ["Al", 13.62, 5.75, 9.8], ["Al", 13.66, 14.25, 5.85], ["Al", 11.86, 12.24, 14.11], ["Al", 11.87, 5.72, 11.86], ["Al", 5.71, 7.51, 9.98], ["Al", 6.29, 5.82, 12.14], ["Al", 1.45, 4.01, 5.43], ["Al", 2.2, 7.21, 1.55], ["Al", 6.44, 9.86, 3.07], ["Al", 8.18, 8.71, 1.27], ["Al", 13.74, 9.13, 4.56], ["Al", 11.46, 1.17, 9.08], ["Al", 2.19, 3.51, 12.54], ["Al", 11.01, 13.07, 5.07], ["Al", 3.38, 14.12, 13.2], ["Al", 10.75, 0.85, 3.43], ["Al", 1.89, 6.95, 10.3], ["Al", 5.52, 14.26, 5.75], ["Al", 7.14, 6.95, 7.55], ["Al", 2.61, 6.04, 3.97], ["Al", 10.7, 7.88, 13.53], ["Al", 4.33, 5.23, 2.03], ["Al", 4.87, 11.71, 13.24], ["Al", 6.17, 1.66, 10.17], ["Al", 9.08, 5.85, 12.49], ["Al", 10.6, 5.66, 0.53], ["Al", 6.3, 10.21, 9.58], ["Al", 13.86, 0.16, 10.04], ["Al", 4.79, 1.49, 7.79], ["Al", 4.76, 11.11, 1.45], ["Al", 10.19, 1.76, 11.35], ["Al", 4.87, 11.03, 7.27], ["Al", 7.96, 3.57, 11.33], ["Al", 11.73, 7.69, 5.68], ["Al", 0.54, 5.85, 12.48], ["Al", 3.85, 5.06, 10.58], ["Al", 11.14, 3.76, 6.15], ["Al", 9.61, 14.04, 7.59], ["Al", 13.78, 7.03, 0.56], ["Al", 11.37, 1.19, 6.21], ["Al", 12.94, 4.67, 13.99], ["Al", 10.1, 10.31, 0.39], ["Al", 8.24, 14.2, 11.25], ["Al", 1.08, 11.13, 3.69], ["Al", 10.54, 3.55, 13.2], ["Al", 10.45, 9.64, 7.25], ["Al", 10.29, 7.62, 10.73], ["Al", 0.09, 6.84, 3.33], ["Al", 9.09, 11.71, 6.39], ["Al", 6.71, 0.9, 1.36], ["Al", 0.34, 13.62, 3.46], ["Al", 1.4, 4.15, 10.03], ["Al", 5.39, 13.92, 11.57], ["Al", 9.93, 7.19, 8.01], ["Al", 11.08, 10.31, 4.73], ["Al", 11.79, 9.49, 9.53], ["Al", 6.42, 6.42, 3.11], ["Al", 1.02, 13.89, 12.11], ["Al", 12.76, 11.33, 2.58], ["Al", 4.4, 13.66, 1.29], ["Al", 13.27, 5.12, 5.13], ["Al", 3.84, 5.3, 13.72], ["Al", 8.59, 1.74, 9.17], ["Al", 8.9, 6.4, 2.24], ["Al", 10.59, 3.3, 1.96], ["Al", 7.6, 9.59, 7.45], ["Al", 9.43, 12.08, 12.66], ["Al", 12.7, 14.12, 1.7], ["Al", 3.84, 5.25, 6.11], ["Al", 1.1, 1.45, 14.08], ["Al", 4.92, 2.86, 5.55], ["Al", 6.95, 11.82, 11.57], ["Al", 3.84, 6.48, 8.35], ["Al", 0.12, 9.3, 1.89], ["Al", 5.21, 3.31, 12.03], ["Al", 12.78, 9.72, 14.1], ["Al", 8.08, 6.3, 9.99], ["Al", 12.83, 2.26, 0.55], ["Al", 8.94, 5.13, 6.52], ["Al", 3.16, 3.24, 3.48], ["Al", 4.39, 9.73, 11.5], ["Al", 12.3, 5.85, 7.53], ["Al", 3.86, 9.08, 8.69], ["Al", 10.71, 5.66, 4.18], ["Al", 6.72, 11.05, 5.4], ["Al", 2.12, 8.72, 4.32], ["Al", 1.54, 12.55, 9.75], ["Al", 4.77, 0.93, 3.4], ["Al", 13.15, 9.49, 7.14], ["Al", 13.04, 0.1, 13.24], ["Al", 6.93, 1.47, 13.05], ["Al", 2.13, 0.95, 2.26], ["Al", 13.05, 8.13, 11.83], ["Al", 12.64, 5.07, 2.34], ["Al", 8.4, 4.42, 3.84], ["Al", 10.43, 12.7, 2.24], ["Al", 8.49, 1.99, 2.85], ["Al", 6.45, 5.17, 5.52], ["Al", 9.07, 10.57, 3.01], ["Al", 14.19, 8.48, 9.34], ["Al", 13.34, 11.68, 5.36], ["Al", 11.3, 13.58, 11.23], ["Al", 1.93, 9.93, 10.21], ["Al", 6.04, 3.3, 3.09], ["Ca", 7.77, 8.89, 12.32], ["Ca", 4.94, 8.21, 5.59], ["Ca", 3.96, 12.04, 4.22], ["Ca", 1.02, 6.94, 6.79], ["Ca", 13.88, 2.82, 7.71], ["Ca", 9.89, 0.68, 0.07], ["Ca", 13.49, 2.28, 3.71], ["Ca", 2.33, 0.98, 5.44], ["Ca", 6.7, 13.37, 8.51], ["Ca", 4.18, 2.4, 0.49], ["Ca", 1.63, 10.79, 6.99], ["Ca", 2.93, 1.32, 10.25], ["Ca", 1.06, 12.35, 0.65], ["Ca", 1.23, 4.27, 1.23], ["Ca", 5.15, 8.07, 0.61], ["Ca", 6.12, 4.23, 8.62], ["Ca", 7.46, 12.05, 0.65], ["Ca", 8.62, 8.06, 4.91], ["Ca", 7.92, 13.46, 3.93], ["Ca", 11.44, 8.23, 2.41], ["Ca", 1.58, 8.82, 13.24], ["Ca", 10.44, 4.3, 9.44], ["Ca", 8.02, 2.14, 6.06], ["Ca", 7.54, 4.14, 0.41], ["Ca", 13.62, 11.3, 11.5], ["Ca", 9.33, 11.37, 9.64], ["Ca", 12.33, 12.48, 8.13], ["Ca", 13.34, 2.8, 11.63]]}, "run_times": ["melting and quenching, on the learned potential PET-MAD-XS, 3 runs (140 atoms): 1,005 to 1,019 s each on 4 vCPUs (AMD EPYC).", "relaxations with the learned potential PET-MAD, and not DFT, 4 runs (140 to 200 atoms): 16 to 43 s each on 4 vCPUs (AMD EPYC).", "PBEsol relaxation, in VASP, 4 runs (140 to 200 atoms): 726 to 1,597 s each on 32 vCPUs (AMD EPYC).", "r²SCAN single point with optical matrix elements, in VASP, 6 runs (140 to 200 atoms): 638 to 2,258 s each on 32 vCPUs (AMD EPYC, Intel Xeon).", "PBEsol single point with optical matrix elements, in VASP, 6 runs (140 to 200 atoms): 314 to 1,276 s each on 32 vCPUs (AMD EPYC, Intel Xeon).", "LDA single point with optical matrix elements, in VASP, 6 runs (140 to 200 atoms): 405 to 1,276 s each on 32 vCPUs (AMD EPYC, Intel Xeon)."]}